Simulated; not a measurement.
{"series": "on bare Ir(111): first HL dissociates at a bond to H; and in this step the two parts join again and leave", "what_changes": "the ligand L", "about": "These values are gathered from the members' own records, and the series may have further members that aren't given here. A pair of members is compared in the methods that have both. The methods disagree on it if two put it in opposite orders, each by more than any stated margin, and it's otherwise too close to tell if one is within that margin. Signs are counted likewise. A percentage is null where the mean size is within the margin. Agreement between methods doesn't show that they're right.", "quantities": [{"quantity": "the barrier from the lowest earlier minimum on the surface to the saddle, in eV", "methods_and_checks": ["Plane-wave PAW DFT on slabs in the DFT code, with no zero-point terms. A learned potential proposed the structures, r²SCAN+rVV10 converged them, and any other method is a single point on those. Too few measurements were found to check this sort of step. Against the barrier to H₂'s desorption from Cu(111), derived from experiments, r²SCAN+rVV10 was 0.10 eV too high (11% of its size). On the same structures the error was 0.01 eV (1%) in rev-vdW-DF2, 0.01 eV (1%) in RPBE. RPBE has no dispersion term, so can put a state that dispersion binds, as it does a large adsorbed molecule, far too high. The methods' agreement is therefore also counted without it."], "members": [{"member": "Br", "r²SCAN+rVV10": 1.57, "rev-vdW-DF2": 1.37, "RPBE": 1.21}, {"member": "Cl", "r²SCAN+rVV10": 1.25, "rev-vdW-DF2": 1.07, "RPBE": 0.9}, {"member": "Cp", "r²SCAN+rVV10": 0.88, "rev-vdW-DF2": 0.87, "RPBE": 0.84}, {"member": "Et", "r²SCAN+rVV10": 0.67, "rev-vdW-DF2": 0.64, "RPBE": 0.58}, {"member": "F", "r²SCAN+rVV10": 0.61, "rev-vdW-DF2": 0.53, "RPBE": 0.55}, {"member": "Me", "r²SCAN+rVV10": 0.68, "rev-vdW-DF2": 0.66, "RPBE": 0.62}, {"member": "NMe₂", "note": "Its own record lists a doubt.", "r²SCAN+rVV10": 0.75, "rev-vdW-DF2": 0.59}, {"member": "OMe", "r²SCAN+rVV10": 0.5, "rev-vdW-DF2": 0.43, "RPBE": 0.43}]}, {"quantity": "the largest rise on the whole way from the reactants to the products, any desorption included, in eV", "methods_and_checks": ["Plane-wave PAW DFT on slabs in the DFT code, with no zero-point terms. A learned potential proposed the structures, r²SCAN+rVV10 converged them, and any other method is a single point on those. Too few measurements were found to check this sort of step. Against the barrier to H₂'s desorption from Cu(111), derived from experiments, r²SCAN+rVV10 was 0.10 eV too high (11% of its size). On the same structures the error was 0.01 eV (1%) in rev-vdW-DF2, 0.01 eV (1%) in RPBE. RPBE has no dispersion term, so can put a state that dispersion binds, as it does a large adsorbed molecule, far too high. The methods' agreement is therefore also counted without it."], "members": [{"member": "Br", "r²SCAN+rVV10": 2.02, "rev-vdW-DF2": 1.71, "RPBE": 1.21}, {"member": "Cl", "r²SCAN+rVV10": 1.55, "rev-vdW-DF2": 1.26, "RPBE": 0.9}, {"member": "Cp", "r²SCAN+rVV10": 2.95, "rev-vdW-DF2": 2.48, "RPBE": 0.89}, {"member": "Et", "r²SCAN+rVV10": 0.67, "rev-vdW-DF2": 0.64, "RPBE": 0.58}, {"member": "F", "r²SCAN+rVV10": 0.61, "rev-vdW-DF2": 0.53, "RPBE": 0.55}, {"member": "Me", "r²SCAN+rVV10": 0.68, "rev-vdW-DF2": 0.66, "RPBE": 0.62}, {"member": "NMe₂", "note": "Its own record lists a doubt.", "r²SCAN+rVV10": 1.71, "rev-vdW-DF2": 1.46}, {"member": "OMe", "r²SCAN+rVV10": 0.84, "rev-vdW-DF2": 0.65, "RPBE": 0.43}]}, {"quantity": "the reaction energy, in eV", "methods_and_checks": ["Plane-wave PAW DFT on slabs in the DFT code, with no zero-point terms. A learned potential proposed the structures, r²SCAN+rVV10 converged them, and any other method is a single point on those. Too few measurements were found to check this sort of step. Against the barrier to H₂'s desorption from Cu(111), derived from experiments, r²SCAN+rVV10 was 0.10 eV too high (11% of its size). On the same structures the error was 0.01 eV (1%) in rev-vdW-DF2, 0.01 eV (1%) in RPBE. RPBE has no dispersion term, so can put a state that dispersion binds, as it does a large adsorbed molecule, far too high. The methods' agreement is therefore also counted without it."], "members": [{"member": "Br", "r²SCAN+rVV10": 2.02, "rev-vdW-DF2": 1.71, "RPBE": 0.98}, {"member": "Cl", "r²SCAN+rVV10": 1.55, "rev-vdW-DF2": 1.26, "RPBE": 0.56}, {"member": "Cp", "r²SCAN+rVV10": 2.95, "rev-vdW-DF2": 2.48, "RPBE": 0.89}, {"member": "Et", "rev-vdW-DF2": 0.27, "RPBE": -0.57}, {"member": "F", "rev-vdW-DF2": 0.07, "RPBE": -0.33}, {"member": "Me", "rev-vdW-DF2": 0.1, "RPBE": -0.48}, {"member": "NMe₂", "note": "Its own record lists a doubt.", "r²SCAN+rVV10": 1.25, "rev-vdW-DF2": 0.94, "RPBE": -0.29}, {"member": "OMe", "r²SCAN+rVV10": 0.5, "rev-vdW-DF2": 0.3, "RPBE": -0.49}]}]}